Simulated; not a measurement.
{"formula": "Pd6PtAu5", "space_group": "Immm", "property": "relaxed structure and formation energy", "method": {"name": "r²SCAN", "program": "our DFT code", "known_error": "On alloys and other crystals with few anions or none in our tests, it missed measured formation enthalpies by 0.05 eV per atom and volumes by 1.5% on average. Its competing phases and elements may have used any of our builds. Put on one zero, their energies agreed within 0.13 meV per atom in nine of ten, but about one magnetic run in fifty ended in another state."}, "notes": ["A learned potential took the relaxation's first steps, and DFT finished it. No distortion of lower symmetry was looked for, except any that an order of spins or orbitals brings, so the crystal may be unstable against one.", "The values with spin–orbit coupling rest on a further run, with no atom moved. All the others leave it out. In our tests on six compounds, our DFT code and VASP differed by 0.01 eV per atom on average in the coupling's effect on the formation energy.", "The hull is built from a list of measured and predicted phases of these elements, in the same method. Most of those were relaxed by a learned potential and then loosely by DFT, which in a few left the potential's cell as it was.", "In our tests the cohesive energies of 22 transition metals missed by 0.4 eV per atom on average, and a compound carries its elements' errors in proportion.", "The states at the Fermi level are averaged over about 0.1 eV.", "A label such as Pd1 counts that element's sites, in the structure's order.", "The formation energy is relative to fcc Pd (ferromagnetic in r²SCAN, unlike the real metal; the moments lower that metal by about 10 meV per Pd atom), fcc Pt and fcc Au."], "caution": "Some of these results are doubtful; see the notes after them.", "structure": {"cell": {"a": 4, "b": 7.93, "c": 12.088}, "sites": [["Pd", "4g", 0, 0.2451, 0], ["Pd", "8l", 0, 0.2518, 0.3342], ["Pt", "2b", 0, 0.5, 0.5], ["Au", "2c", 0.5, 0.5, 0], ["Au", "4i", 0, 0, 0.1664], ["Au", "4j", 0.5, 0, 0.334]], "relaxed_in": "r²SCAN", "before_relaxation": {"source": "a calculated one from the Alexandria database", "space_group": "Immm", "cell": {"a": 4.032, "b": 8.028, "c": 12.205}, "sites": [["Pd", "4g", 0, 0.2454, 0], ["Pd", "8l", 0, 0.252, 0.3344], ["Pt", "2b", 0, 0.5, 0.5], ["Au", "2c", 0.5, 0.5, 0], ["Au", "4i", 0, 0, 0.1661], ["Au", "4j", 0.5, 0, 0.3339]]}}, "values": {"formation_energy_eV_per_atom": -0.069, "energy_above_hull_meV_per_atom": 30, "cohesive_energy_eV_per_atom": 4.02, "band_gap_eV": 0.0, "states_at_fermi_level_per_eV_per_atom": 0.91, "unenhanced_sommerfeld_coefficient_mJ_per_K2_per_mol_of_atoms": 2.14, "density_g_per_cm3": 15.75, "volume_Å3_per_atom": 15.98, "magnetic_order": "none", "formation_energy_with_spin_orbit_eV_per_atom": -0.081, "band_gap_with_spin_orbit_eV": 0.0, "states_at_fermi_level_with_spin_orbit_per_eV_per_atom": 0.94, "dimensions_of_bonding": 3, "is_polar": false, "nearest_neighbours_Å": {"Pd–Pt": 2.79, "Pd–Au": 2.8}, "neighbours": {"Pd1": "2 Pt at 2.79 Å, 6 Au (2 at 2.80, 2 at 2.84 and 2 at 2.85 Å) and 4 Pd at 2.83 Å [cuboctahedron]", "Pd2": "7 Au (2 at 2.81, 4 at 2.83 and 1 at 2.85 Å), 1 Pt at 2.81 Å and 4 Pd (2 at 2.83 and 2 at 2.85 Å) [cuboctahedron]", "Pt": "8 Pd (4 at 2.79 and 4 at 2.81 Å) and 4 Au at 2.84 Å [cuboctahedron]", "Au1": "8 Pd (4 at 2.83 and 4 at 2.84 Å) and 4 Au at 2.83 Å [cuboctahedron]", "Au2": "8 Pd (2 at 2.80, 4 at 2.81 and 2 at 2.85 Å), 2 Pt at 2.84 Å and 2 Au at 2.85 Å [cuboctahedron]", "Au3": "8 Pd (6 at 2.83 and 2 at 2.85 Å) and 4 Au (2 at 2.83 and 2 at 2.85 Å) [cuboctahedron]"}, "shortest_distances_of_other_pairs_Å": {"Pt–Pt": 4.0}, "lowest_mixture_of_other_formulas": [{"formula": "PdAu", "space_group": "I4_1/amd", "share_of_atoms": 0.833, "formation_energy_eV_per_atom": -0.111, "structure_is_from": "our own calculations"}, {"formula": "PdPt", "space_group": "R-3m", "share_of_atoms": 0.167, "formation_energy_eV_per_atom": -0.04, "structure_is_from": "the Materials Project"}], "energy_above_that_mixture_meV_per_atom": 30}, "notes_on_the_results": {"notes": ["Another structure of this formula, one from Alexandria in space group Cmmm, lies 3 meV per atom above the crystal, which counts as a tie, and has nearly the same volume.", "No lower state came from starting with parallel or opposed spins."]}, "run_times": {"relaxation_and_ground_state": ["The learned potential PET-MAD, first guess at the structure, which DFT may not use (12 atoms): 9 s on 4 vCPUs (Intel Xeon).", "Our DFT code, r²SCAN single point, 13 runs (12 atoms): from 16 s (189 k-points, light settings) to 62 s (189 k-points, spin-polarised, light settings) on 4 vCPUs (Intel Xeon), summing to 7.8 min.", "Our DFT code, r²SCAN single point, 3 runs (24 atoms, spin-polarised, light settings): from 23 s to 29 s (both of those: 96 k-points) on 16 vCPUs, summing to 75 s.", "Our DFT code, r²SCAN relaxation, 2 runs (12 atoms): 13 s (189 k-points, 7 steps) and 14 s (432 k-points, 5 steps) on 16 vCPUs (Intel Xeon).", "Our DFT code, r²SCAN single point with band energies (12 atoms, 288 k-points, bands at 193 k-points): 40 s on 16 vCPUs (Intel Xeon).", "Our DFT code, r²SCAN single point with density of states (12 atoms, 128 k-points, 1,024-point k-mesh for the density of states): 18 s on 16 vCPUs (Intel Xeon).", "Our DFT code, r²SCAN+SOC single point with density of states (12 atoms, 128 k-points, 1,024-point k-mesh for the density of states): 37 s on 16 vCPUs (Intel Xeon).", "Together these used 84 vCPU-minutes."]}}